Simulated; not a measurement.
{"formula": "FeP4O11", "space_group": "P2_1/c", "property": "effective masses", "method": {"name": "r²SCAN+U without spin–orbit coupling or phonons, as the bare bands' conductivity masses, averaged over each edge's carriers at 300 K", "program": "The DFT code and BoltzTraP2 26.3.1"}, "notes": ["A carrier's mass is the harmonic mean over directions.", "The distance to the next band is the least at one k-point, among the states within 0.1 eV of the edge.", "The moments are held in their order, which a real crystal may have lost at 300 K. Another order, even of nearly the same energy, can halve or double a heavy mass.", "Values are capped at 50 mₑ. A heavier mass is only rough, and the interpolation's noise can make it far too light.", "These masses can depend strongly on the U, and with the same U two codes differed by a quarter in one of our tests. Real carriers in such a crystal may hop as small polarons, which are left out.", "Coordinates of k are in the reciprocal axes of the conventional cell.", "The remaining notes are on the crystal's structure and ground state.", "In our tests on oxides, the gap in r²SCAN with a U missed measured ones by 0.5 eV on average, and was about as often too wide as too narrow.", "r²SCAN+U can choose the wrong magnetic order, or give one to a crystal that really has none."], "caution": "Some of these results are doubtful; see the notes after them.", "structure": {"cell": {"a": 8.181, "b": 12.36, "c": 11.261, "beta": 130.8}, "sites": [["Fe", "4e", 0.0082, 0.0288, 0.238], ["P", "4e", 0.0034, 0.7147, 0.8989], ["P", "4e", 0.3405, 0.505, 0.6568], ["P", "4e", 0.3497, 0.1507, 0.6], ["P", "4e", 0.3525, 0.6666, 0.2313], ["O", "4e", 0.0016, 0.6067, 0.8428], ["O", "4e", 0.0346, 0.1856, 0.1866], ["O", "4e", 0.1616, 0.2168, 0.5673], ["O", "4e", 0.2061, 0.5362, 0.6953], ["O", "4e", 0.2296, 0.7336, 0.0762], ["O", "4e", 0.2175, 0.6027, 0.2461], ["O", "4e", 0.2599, 0.0127, 0.9971], ["O", "4e", 0.2918, 0.0801, 0.474], ["O", "4e", 0.4627, 0.0936, 0.7613], ["O", "4e", 0.478, 0.1017, 0.2628], ["O", "4e", 0.4872, 0.7435, 0.8638]], "relaxed_in": "r²SCAN+U (U = 2.5 eV on Fe)", "starting_structure": "a calculated one from the Materials Project"}, "values": {"electron_mass_mₑ": 0.69, "electron_masses_by_direction_mₑ": {"at 7° from the normal to the bc plane": 0.64, "along b": 0.69, "at 7° from c": 0.76}, "electron_density_of_states_mass_mₑ": 0.63, "effective_density_of_conduction_states_at_300_K_per_cm3": 1.3e+19, "conduction_bottom_at": "Γ", "distance_to_the_next_conduction_band_of_its_spin_eV": 0.1, "hole_mass_mₑ": "over 50", "hole_masses_by_direction_mₑ": {"at 17° from [101]": 40, "at 6° from [10−1]": "over 50", "along b": "over 50"}, "hole_density_of_states_mass_mₑ": 14, "effective_density_of_valence_states_at_300_K_per_cm3": 1.3e+21, "valence_top_at": "zone-boundary point k = (0, 0.5, 0)", "distance_to_the_next_valence_band_of_its_spin_eV": 0.01}, "ground_state": {"method": "r²SCAN+U", "program": "dft", "energy_above_hull_meV_per_atom": 0, "magnetic_order": "antiferromagnetic", "kind_of_order_is_decided_in_this_method": false}, "notes_on_the_results": {"notes": ["The valence band comes within 0.02 eV of its top at Γ too.", "Holes, whose edge lies at the zone-boundary point k = (0, 0.5, 0): 39.9 mₑ at 17° from [101], 66 at 6° from [10−1] and over 44000 along b, with a harmonic mean of 75. Their band comes within 0.02 eV of that edge at Γ, where the gap counts as direct. Their density-of-states mass, with all bands and valleys, is 13.9 mₑ. At the edge's own wavevector, the next band of its spin lies 0.07 eV lower. Among the states within 0.1 eV of the edge, that vertical distance falls to about 0.01 eV.", "The remaining notes are on the crystal's structure and ground state.", "The magnetic order is undecided, since the lowest states are too close to rank with confidence."], "on_the_method": {"known_error": "We have no test on magnets or on bands as narrow as its holes', whose masses depend strongly on the functional and the U, and whose real carriers often hop as small polarons."}}, "run_times": {"this_property": ["r²SCAN+U single point with band energies, 5 runs (64 atoms, 48 k-points, spin-polarised): from 3.2 min (bands at 31 k-points) to 14 min (bands at 320 k-points) on 16 vCPUs (Intel Xeon), summing to 43 min.", "BoltzTraP2, band interpolation and Boltzmann transport (64 atoms, 16 bands, 378 irreducible k-points): 6 s on 4 vCPUs (AMD EPYC).", "Together these used 11 vCPU-hours."]}}